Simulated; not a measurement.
{"material": "amorphous In₈₂Zn₁₈ oxide", "family": "amorphous oxide semiconductors", "design": {"base": "In", "second": "Zn", "second_percent": 18, "third": null, "third_percent": 0, "fourth": null, "fourth_percent": 0}, "nominal_atomic_percent": {"In": 34.02, "O": 58.51, "Zn": 7.47}, "method": "One cell of this glass, which learned potentials quenched from the melt and DFT then relaxed. One cell's values scatter about the glass's. Springs kept the hot anions from pairing. So fast a quench leaves more disorder than a real glass has, and the composition may really crystallise or unmix. VASP then calculated the cells in r²SCAN+rVV10 at one k-point, without spin. A cell counts as relaxed if no force is over 0.15 eV/Å. A learned potential proposes how the ions follow a strain or a field, and directions in which it slides are pinned. That can leave one cell's modulus a fifth too high. The moduli are Voigt's averages, an upper bound. Neighbours are counted within 1.32 times the cation's usual distance to its three nearest anions, and their means are over the cations. The mean bond length averages each kind of bond's median. The formation energy is from the elements' crystals and molecules, whose runs had their own cutoff and k-meshes, with no correction. The electrons' responses are plain r²SCAN's. ε∞ is from our DFT code, by perturbation theory on a 3×3×3 mesh, with the cells as VASP had relaxed them. The ions' part of κ is VASP's, with Born charges from a finite field at one k-point. The spectrum is VASP's, of independent electrons on a 3×3×3 mesh, with the empty bands raised by HSE06's shift. Tauc's line is fitted where α is 30,000 to 200,000 per cm, and no gap is given where it ends well below the cells' lowest transitions. The index is at 633 nm, from our DFT code's ε∞, with that spectrum's dispersion.", "check_against_measurements": {"summary": "Against measurements on dense films and bulk glasses of oxides and oxynitrides, this method's mean error, and its root-mean-square error in a change, were: density 1% low and 5% (45 cases); Young's modulus 18% low and 21% (29 cases); index 1% high and 3% (34 cases); dielectric constant κ 3% low and 37% (76 cases); Tauc gap 13% low and 23% (31 cases, and 1 with no value). Over amorphous materials of all sorts, they were 1% high and 2% for 50 bond lengths, and 1% high and 13% for 53 coordination numbers. No formation energy or thermal conductivity was compared. Those cases had ε∞ from VASP's finite field at one k-point, so the index and κ with our DFT code's ε∞ haven't been compared with measurements.", "properties": {"density": {"bar": "met", "least_change_taken_as_resolved": "12%"}, "Young's modulus": {"bar": "missed, with an error in a change of 21% (23% among films), against a bar of 11% and 64% for predicting no change", "least_change_taken_as_resolved": "26%"}, "refractive index": {"bar": "missed, with an error in a change of 4.1% among films, against a bar of 3.5% and 19% for predicting no change", "least_change_taken_as_resolved": "7%"}, "dielectric constant κ": {"bar": "missed, with an error in a change of 37% (45% among films), against a bar of 15% and 90% for predicting no change", "least_change_taken_as_resolved": "57%"}, "mean bond length": {"bar": "missed, with an error in a change of 2.7% among films, against a bar of 2% and 22% for predicting no change", "least_change_taken_as_resolved": "4%"}, "mean coordination number": {"bar": "missed, with an error in a change of 13% (15% among films), against a bar of 10% and 69% for predicting no change", "least_change_taken_as_resolved": "17%"}}}, "atoms_in_the_cell": {"In": 34, "O": 58, "Zn": 7}, "density_g_per_cm3": 6.556, "youngs_modulus_gpa": 93.638, "mean_coordination": 5.268, "mean_bond_length_angstrom": 2.131, "formation_energy_ev_per_atom": -1.702, "static_dielectric_constant": 15.389, "refractive_index": 2.262, "bulk_modulus_gpa": 100.729, "shear_modulus_gpa": 34.808, "electronic_dielectric_constant": 4.603, "hse06_gap_between_levels_at_gamma_ev": 1.927, "failures": [], "structure_from_the_learned_potential": {"cubic_cell_side_angstrom": 11.036, "positions_angstrom": {"In": [[9.615, 2.162, 9.617], [10.138, 4.921, 7.813], [2.189, 3.34, 10.306], [7.492, 8.109, 2.559], [10.0, 9.776, 8.712], [5.922, 1.597, 4.601], [4.506, 4.126, 6.025], [4.607, 8.64, 7.889], [0.665, 0.288, 0.512], [5.155, 7.189, 0.304], [1.738, 0.631, 8.367], [2.032, 9.417, 5.932], [1.922, 8.404, 10.653], [10.755, 0.599, 5.695], [7.852, 6.92, 9.248], [0.126, 2.843, 2.316], [2.222, 5.989, 8.227], [6.955, 9.972, 10.081], [7.555, 9.605, 5.613], [6.058, 4.972, 3.167], [2.509, 11.007, 3.041], [5.51, 4.337, 9.294], [1.109, 3.476, 5.458], [2.219, 5.441, 1.906], [10.076, 7.621, 6.207], [3.575, 2.761, 2.477], [5.846, 10.633, 2.125], [1.592, 8.159, 3.014], [8.23, 4.753, 0.705], [8.952, 3.505, 4.688], [7.48, 1.774, 7.472], [6.961, 6.234, 6.052], [4.679, 7.808, 4.39], [9.703, 6.108, 3.417]], "O": [[8.999, 9.412, 1.932], [0.409, 6.598, 2.404], [6.602, 3.792, 1.61], [6.067, 8.195, 6.274], [0.318, 6.744, 7.595], [3.13, 7.151, 0.819], [3.145, 1.549, 9.667], [3.204, 10.402, 7.347], [1.969, 1.515, 1.714], [9.04, 10.89, 4.866], [10.28, 1.013, 1.777], [0.391, 10.278, 7.217], [0.816, 4.205, 0.756], [8.706, 2.793, 0.222], [0.993, 1.91, 6.824], [8.556, 6.297, 7.353], [8.652, 6.637, 1.573], [3.243, 9.254, 3.908], [5.219, 5.852, 4.932], [8.868, 9.0, 7.167], [6.019, 7.987, 9.382], [4.902, 3.41, 3.94], [1.172, 10.748, 4.524], [5.402, 10.554, 8.795], [7.306, 2.805, 5.643], [3.074, 7.735, 9.067], [6.217, 0.633, 0.291], [1.678, 9.662, 1.494], [9.201, 5.383, 9.892], [3.548, 4.061, 0.925], [8.711, 7.713, 4.54], [8.588, 0.392, 8.958], [5.728, 6.877, 2.409], [2.936, 6.56, 3.567], [9.231, 2.99, 7.778], [6.506, 5.677, 10.543], [7.817, 5.262, 4.334], [7.236, 0.993, 2.942], [0.817, 4.564, 9.066], [6.16, 2.417, 8.967], [5.83, 5.024, 7.382], [4.415, 0.849, 3.034], [6.194, 9.004, 0.863], [9.528, 4.127, 2.655], [6.26, 9.326, 3.794], [0.548, 1.735, 9.961], [3.5, 4.614, 9.198], [4.379, 2.066, 6.128], [8.702, 8.727, 10.048], [6.468, 0.279, 6.256], [0.777, 7.888, 5.013], [0.818, 10.095, 9.855], [10.45, 4.858, 5.567], [10.63, 2.294, 4.424], [1.849, 3.696, 3.45], [0.144, 7.425, 10.741], [2.505, 4.834, 6.329], [3.337, 7.756, 6.288]], "Zn": [[7.291, 2.019, 1.246], [11.023, 5.546, 10.635], [9.098, 0.026, 2.946], [4.722, 0.575, 7.231], [4.97, 1.153, 9.918], [9.775, 8.17, 0.712], [2.135, 6.439, 5.325]]}}, "structure_relaxed_by_dft": {"cubic_cell_side_angstrom": 11.024, "positions_angstrom": {"In": [[9.658, 2.065, 9.648], [10.145, 4.854, 7.856], [2.248, 3.449, 10.311], [7.36, 8.133, 2.265], [10.067, 9.617, 8.764], [5.969, 1.556, 4.577], [4.459, 4.097, 5.883], [4.627, 8.693, 7.859], [0.708, 0.284, 0.599], [4.991, 7.207, 11.022], [1.778, 0.65, 8.428], [1.941, 9.27, 6.1], [1.987, 8.441, 10.8], [10.75, 0.535, 5.697], [7.937, 7.016, 9.08], [0.099, 2.85, 2.319], [2.26, 6.144, 8.231], [7.01, 10.003, 9.985], [7.533, 9.501, 5.572], [6.021, 4.967, 3.021], [2.544, 10.976, 3.232], [5.514, 4.362, 9.135], [1.106, 3.435, 5.487], [2.139, 5.512, 1.961], [9.98, 7.462, 6.258], [3.532, 2.764, 2.501], [5.858, 10.702, 2.011], [1.333, 8.306, 3.222], [8.108, 4.808, 0.491], [8.969, 3.518, 4.733], [7.536, 1.683, 7.45], [6.869, 6.256, 5.932], [4.687, 7.809, 4.079], [9.544, 6.134, 3.354]], "O": [[9.042, 9.328, 1.99], [0.26, 6.75, 2.399], [6.581, 3.788, 1.463], [5.907, 8.197, 6.124], [0.226, 6.805, 7.784], [3.101, 7.102, 0.911], [3.228, 1.687, 9.622], [3.184, 10.372, 7.365], [1.917, 1.495, 1.895], [9.016, 10.818, 4.909], [10.209, 1.005, 1.748], [0.369, 10.241, 7.272], [0.801, 4.255, 0.789], [8.841, 2.888, 0.236], [1.099, 1.787, 6.765], [8.48, 6.127, 7.252], [8.578, 6.603, 1.49], [3.233, 9.27, 4.259], [5.107, 5.876, 4.767], [8.769, 8.849, 7.283], [6.165, 8.093, 9.185], [4.971, 3.367, 3.868], [0.972, 10.434, 4.431], [5.413, 10.643, 8.766], [7.349, 2.736, 5.65], [3.412, 7.81, 9.402], [6.351, 0.703, 0.238], [1.747, 9.678, 1.625], [9.223, 5.448, 9.811], [3.516, 4.098, 0.99], [8.595, 7.66, 4.623], [8.634, 0.315, 8.952], [5.651, 6.868, 2.232], [2.802, 6.728, 3.562], [9.307, 2.881, 7.791], [6.48, 5.762, 10.355], [7.727, 5.21, 4.273], [7.273, 0.998, 2.923], [0.89, 4.575, 9.048], [6.26, 2.472, 8.915], [5.745, 5.017, 7.218], [4.416, 0.825, 3.012], [6.055, 9.039, 0.71], [9.54, 4.122, 2.741], [6.254, 9.33, 3.631], [0.627, 1.735, 10.018], [3.543, 4.837, 9.295], [4.365, 2.027, 6.034], [8.749, 8.713, 10.138], [6.47, 0.216, 6.221], [0.719, 7.746, 5.161], [0.921, 10.099, 9.909], [10.454, 4.805, 5.672], [10.643, 2.239, 4.438], [1.849, 3.775, 3.487], [0.214, 7.453, 10.672], [2.495, 4.765, 6.349], [3.072, 7.543, 6.737]], "Zn": [[7.457, 2.056, 1.269], [0.011, 5.567, 10.595], [9.118, 11.005, 2.984], [4.707, 0.577, 7.18], [5.051, 1.247, 9.895], [9.87, 8.088, 0.777], [2.204, 6.365, 5.328]]}}, "run_times": ["r²SCAN response to a field in our DFT code, 4 runs (99 to 101 atoms): 32 to 37 s each on one H100."]}